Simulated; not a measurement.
{"formula": "MoSi2", "space_group": "I4/mmm", "property": "the elastic constants, and the bulk, shear and Young's moduli", "method": {"name": "small strains, starting from the crystal as relaxed in optB88-vdW", "program": "VASP 6.6.1", "run_in": "optB88-vdW", "as_run": ["VASP strained the relaxed crystal, in optB88-vdW."], "in_general": "The cell is strained slightly along each independent direction, its atoms are relaxed, and the elastic constants are read from the stresses, in the ground state's own method and magnetic order. The moduli are Hill's means for a dense polycrystal at 0 K. They say how a perfect crystal gives at first, and nothing of when it yields or breaks. Our DFT code, VASP or ABINIT gives the forces and stresses, and our own scripts fit the constants to them. Outside our DFT code they also relax the atoms, and they correct VASP's stress for its cutoff."}, "notes": ["VASP strained the relaxed crystal, in optB88-vdW."], "structure": {"cell": {"a": 3.234, "c": 7.895}, "sites": [["Mo", "2a", 0, 0, 0], ["Si", "4e", 0, 0, 0.3358]], "relaxed_in": "optB88-vdW", "starting_structure": "a measured one from the Crystallography Open Database"}, "values": {"bulk_modulus_in_GPa": 194, "shear_modulus_in_GPa": 171, "Young's_modulus_in_GPa": 396}, "notes_on_the_results": {"notes": ["Elastic constants in GPa (atoms relaxed under strains of about 2%, x along a and y in the plane of a and b): C₁₁ = 378, C₁₂ = 101, C₁₃ = 81.8, C₃₃ = 464, C₄₄ = 181, C₆₆ = 178.", "A polycrystal, by Hill's mean: bulk modulus 194 GPa, shear modulus 171 GPa, Young's modulus 396 GPa, Poisson's ratio 0.16."]}, "run_times": {"this_calculation": ["The learned potential PET-OMat, finite-difference Hessian to precondition DFT's relaxation, 4 runs (3 atoms): 8 to 9 s each on 4 vCPUs (Intel Xeon), summing to 35 s.", "VASP, optB88-vdW relaxation in a fixed cell for the elastic constants, 4 runs (3 atoms, 23×23×23 k-mesh): from 4.4 min (2 steps) to 12 min (3 steps) on 16 vCPUs, summing to 35 min.", "Together these used 9.4 vCPU-hours."]}}